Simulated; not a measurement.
{"formula": "Ta2OTe4Br10", "space_group": "P-1", "property": "relaxed structure and formation energy", "method": {"name": "r²SCAN+rVV10", "program": "dft", "known_error": "On crystals of molecules or chains in our tests, it missed measured formation enthalpies by 0.07 eV per atom and volumes by 3% on average. Its competing phases and elements may have used any of our builds. Put on one zero, their energies agreed within 0.13 meV per atom in nine of ten, but about one magnetic run in fifty ended in another state."}, "notes": ["The values with spin–orbit coupling rest on a further run, with no atom moved. All the others leave it out.", "The hull is built from a list of measured and predicted phases of these elements, in the same method. Most of those were relaxed by a learned potential and then loosely by DFT, which in a few left the potential's cell as it was.", "In our tests the cohesive energies of 22 transition metals missed by 0.4 eV per atom on average, and a compound carries its elements' errors in proportion.", "The cohesive energy is relative to free atoms, and not to free molecules.", "A label such as Te1 counts that element's sites, in the structure's order.", "Our list of phases has no other structure of this formula, so none was compared."], "caution": "Some of these results are doubtful; see the notes after them.", "structure": {"cell": {"a": 6.898, "b": 8.755, "c": 9.19, "alpha": 98.13, "beta": 86.6, "gamma": 105.94}, "sites": [["Ta", "2i", 0.0093, 0.8577, 0.1329], ["O", "1a", 0, 0, 0], ["Te", "2i", 0.3222, 0.4034, 0.3386], ["Te", "2i", 0.4222, 0.6934, 0.5055], ["Br", "2i", 0.0219, 0.6595, 0.3206], ["Br", "2i", 0.1241, 0.9738, 0.6609], ["Br", "2i", 0.1628, 0.6964, 0.9409], ["Br", "2i", 0.3398, 0.3042, 0.9256], ["Br", "2i", 0.3665, 0.0219, 0.2096]], "relaxed_in": "r²SCAN+rVV10", "before_relaxation": {"source": "a calculated one from the Materials Project", "space_group": "P-1", "cell": {"a": 7.455, "b": 8.917, "c": 9.682, "alpha": 96.46, "beta": 91.92, "gamma": 105.53}, "sites": [["Ta", "2i", 0.0145, 0.8628, 0.1337], ["O", "1a", 0, 0, 0], ["Te", "2i", 0.3143, 0.3935, 0.3502], ["Te", "2i", 0.4151, 0.6856, 0.4989], ["Br", "2i", 0.038, 0.6663, 0.3227], ["Br", "2i", 0.1028, 0.9726, 0.6788], ["Br", "2i", 0.1616, 0.7064, 0.9665], ["Br", "2i", 0.309, 0.3046, 0.9296], ["Br", "2i", 0.3512, 0.0315, 0.2223]]}}, "values": {"formation_energy_eV_per_atom": -0.917, "energy_above_hull_meV_per_atom": 4, "cohesive_energy_eV_per_atom": 3.53, "band_gap_eV": 0.96, "gap_is_direct": false, "least_direct_gap_eV": 1.11, "density_g_per_cm3": 5.3, "volume_Å3_per_atom": 31.07, "magnetic_order": "none", "formation_energy_with_spin_orbit_eV_per_atom": -0.917, "band_gap_with_spin_orbit_eV": 0.97, "least_direct_gap_with_spin_orbit_eV": 1.13, "dimensions_of_bonding": 0, "is_polar": false, "nearest_neighbours_Å": {"Ta–O": 1.88, "Ta–Br": 2.47, "Te–Te": 2.71}, "neighbours": {"Ta": "1 O at 1.88 Å and 5 Br at 2.47 to 2.64 Å [TaOBr₅ octahedron]", "O": "2 Ta at 1.88 Å (180° apart)", "Te1": "2 Te at 2.71 Å (89° apart)", "Te2": "2 Te at 2.71 Å (91° apart) and 1 Br at 3.25 Å", "Br1": "1 Ta at 2.64 Å and 1 Te at 3.25 Å (Ta–Br–Te 122°)", "Br2, Br3, Br4 and Br5": "1 Ta at 2.47 to 2.57 Å"}, "shortest_distances_of_other_pairs_Å": {"Ta–Ta": 3.76}, "lowest_mixture_of_other_formulas": [{"formula": "TaBr5", "space_group": "Pnma", "share_of_atoms": 0.353, "formation_energy_eV_per_atom": -1.05, "structure_is_from": "the Materials Project"}, {"formula": "Te2Br", "space_group": "Pnma", "share_of_atoms": 0.353, "formation_energy_eV_per_atom": -0.183, "structure_is_from": "the Materials Project"}, {"formula": "TaOBr3", "space_group": "P4_2/mnm", "share_of_atoms": 0.294, "formation_energy_eV_per_atom": -1.65, "structure_is_by_analogy": true}], "energy_above_that_mixture_meV_per_atom": 4}, "measured": ["Measured: volume 31.20 Å³/atom (diffraction)."], "notes_on_the_results": {"notes": ["DFT reaches this structure both by itself and after a learned potential has taken the relaxation's first steps. No distortion of lower symmetry was looked for, except any that an order of spins or orbitals brings, so the crystal may be unstable against one.", "Through its 1 O and 5 Br, Ta shares a corner with 1 Ta (Ta–O–Ta 180°). That count leaves out Te.", "The strongest bonds, judged by their lengths, form separate Ta₂OBr₁₀ and Te₄ groups, and the shortest contact between those is Te–Br at 3.25 Å.", "The formation energy is relative to bcc Ta, O₂ molecules, trigonal Te and solid Br₂.", "No moments survive from a start with parallel spins.", "The band gap is indirect, from the zone-boundary point k = (0, 0.5, −0.5) to Γ. The least direct gap lies at the zone-boundary point k = (0, 0, 0.5). Here k is in the reciprocal axes of the conventional cell.", "In our tests on crystals of molecules, so narrow a gap in r²SCAN+rVV10 was typically 25 to 40% narrower than HSE06's."]}, "run_times": {"relaxation_and_ground_state": ["The learned potential PET-MAD, first guess at the structure, which DFT may not use (17 atoms): 12 s on 4 vCPUs (Intel Xeon).", "r²SCAN+rVV10 single point, 5 runs (17 atoms): from 9 s (24 k-points) to 15 s (96 k-points) on 16 vCPUs (AMD EPYC), summing to 62 s.", "r²SCAN+rVV10 relaxation, 5 runs (17 atoms): from 8 s (24 k-points, 2 steps) to 23 s (45 k-points, 5 steps) on 16 vCPUs (AMD EPYC), summing to 74 s.", "r²SCAN+rVV10 single point with band energies, 2 runs (17 atoms, 60 k-points): 19 s (bands at 67 k-points) and 20 s (bands at 154 k-points) on 16 vCPUs (AMD EPYC).", "r²SCAN+rVV10+SOC single point with band energies (17 atoms, 24 k-points, bands at 12 k-points): 25 s on 16 vCPUs (AMD EPYC).", "Together these used 54 vCPU-minutes."]}}